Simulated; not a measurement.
{"formula": "MnSeS", "space_group": "R3m", "property": "orbital make-up of the electronic states", "method": {"name": "r²SCAN+rVV10, with Löwdin's projections of the states", "program": "our DFT code", "known_error": "In our tests on 61 crystals, our DFT code and VASP agreed within 0.05 eV on a centre and 1 point on a share nine times in ten, but another choice of orbitals often changes a share by 10 to 60% of itself, and typically moves a centre by 0.1 eV, or by 0.3 for an early metal's d and 0.7 for a metal's p."}, "notes": ["Our DFT code projects the states on free atoms' orbitals, made orthogonal by Löwdin's method, and our own script averages over energy, so counts and shares are approximate.", "A shell's centre is the mean energy of the middle 80% of its filled states, over all its element's atoms, and its marks are the means around their 10% and 90% points. Its count includes its share of the bonds, so a formally empty shell has one too.", "Energies are from the valence-band top, and states are counted down to −12 eV, or −17 for Se 4p and S 3p. A shell may have gaps between its marks, so its centre is a mean and needn't be a level. Weight in a distant band can pull a mark far out, and the centre too.", "The shares of the highest filled and the lowest empty state are means over any states that are degenerate with them. Those within 0.3 eV can differ, since a flatter band nearby can outweigh that state.", "The rest of the states lies in shells that aren't named, such as most elements' outer s, or in no orbital, as between the atoms. Most metals' empty p shells aren't projected on, so their neighbours' counts and shares take in part of that weight.", "These states are calculated without spin–orbit coupling, which would split Se 4p.", "The remaining notes are on the crystal's structure and ground state.", "A non-collinear magnetic order, of which none was calculated, may be lower.", "r²SCAN+rVV10 can choose the wrong magnetic order, or give one to a crystal that really has none."], "caution": "The crystal's structure or ground state is in some doubt; see the notes after the results.", "structure": {"cell": {"a": 3.421, "c": 17.693}, "sites": [["Mn", "3a", 0, 0, 0], ["Se", "3a", 0, 0, 0.2501], ["S", "3a", 0, 0, 0.7381]], "relaxed_in": "r²SCAN+rVV10", "starting_structure": "a calculated one from the Alexandria database"}, "values": {"filled_shells": {"Mn 3d": {"electrons_per_atom": 5.3, "centre_eV": -3.78, "lower_mark_eV": -5.3, "upper_mark_eV": -2.2}, "Se 4p": {"electrons_per_atom": 4.4, "centre_eV": -3.35, "lower_mark_eV": -5.6, "upper_mark_eV": -1.3}, "S 3p": {"electrons_per_atom": 4.6, "centre_eV": -3.5, "lower_mark_eV": -5.6, "upper_mark_eV": -1.3}}, "shares_within_0.3_eV_of_the_valence_band_top_percent": {"S 3p": 46, "Se 4p": 44, "Mn 3d": 8, "the rest": 2}, "shares_within_0.3_eV_of_the_conduction_band_bottom_percent": {"Mn 3d": 47, "Se 4p": 27, "S 3p": 20, "the rest": 5}, "shares_of_the_highest_filled_state_percent": {"S 3p": 50, "Se 4p": 44, "Mn 3d": 4, "the rest": 2}, "shares_of_the_lowest_empty_state_percent": {"Mn 3d": 46, "Se 4p": 28, "S 3p": 20, "the rest": 6}}, "ground_state": {"method": "r²SCAN+rVV10", "program": "our DFT code", "energy_above_hull_meV_per_atom": 8, "magnetic_order": "antiferromagnetic"}, "notes_on_the_results": {"notes": ["The remaining notes are on the crystal's structure and ground state.", "The crystal's relaxation began in space group Cm with 3 atoms in the primitive cell, and ended within 0.03 Å of the higher symmetry of space group R3m.", "In its magnetic order, a distortion strains the crystal by up to 0.4% and shifts atoms by up to 0.02 Å, which is averaged out in the structure that is given.", "Calculated moments can open a gap as narrow as this crystal's in one that is really a metal, as r²SCAN's do in TaSe₂, though a real gap may also be wider."]}, "run_times": {"this_property": ["Our DFT code, r²SCAN+rVV10 single point with density of states (12 atoms, 135 k-points, 850-point k-mesh for the density of states, spin-polarised): 1.8 min on 16 vCPUs (AMD EPYC)."]}}